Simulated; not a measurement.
{"formula": "Rb2Zn2AsP", "space_group": "P-6m2", "property": "point defect", "of": {"defect": "C on As's site"}, "method": {"name": "DD-RSH-CAM supercell at one k-point, with the atoms held where r²SCAN+rVV10 left them after a search in PBEsol, and corrected for its size", "program": "VASP 6.6.1, with our DFT code for the band gap and the permittivities, and pydefect 0.10.1 for the correction", "known_error": "Four deep acceptors' levels were 0.4 to 1.2 eV deeper than measured."}, "notes": ["Charges from +1 to −1 were calculated, in a supercell of 54 atoms whose images lie 10.8 Å apart. There, at one mean-value k-point, away from Γ, VASP relaxed eight defect structures with PBEsol, and then, with r²SCAN+rVV10, the best at each charge that the defect held. A relaxation stops, often at its first step in the second functional, once it is predicted to gain under 4 meV more in the first or 8 meV in the second, and that gain is counted. One that runs out of steps may have up to 50 meV left. The size correction (after Kumagai and Oba) uses a static permittivity of 6.7 to 13.0 by axis."], "caution": "Some of these results are doubtful; see the notes after them.", "structure": {"cell": {"a": 4.144, "c": 10.777}, "sites": [["Rb", "2g", 0, 0, 0.2472], ["Zn", "1c", "1/3", "2/3", 0], ["Zn", "1f", "2/3", "1/3", 0.5], ["As", "1d", "1/3", "2/3", 0.5], ["P", "1e", "2/3", "1/3", 0]], "relaxed_in": "r²SCAN+rVV10", "starting_structure": "a calculated one from the Open Quantum Materials Database"}, "values": {}, "ground_state": {"method": "r²SCAN+rVV10", "program": "our DFT code", "energy_above_hull_meV_per_atom": 7, "magnetic_order": "none"}, "notes_on_the_results": {"notes": ["VASP then ran DD-RSH-CAM on three of the defect's structures and on the perfect cell, with the atoms held. Those are the states that were stable in r²SCAN or might become so, and the hybrid hasn't tested any other charge. The valence-band top is the perfect cell's highest level, moved by r²SCAN's step from its k-point to the true top, and the gap of 1.4 eV is DD-RSH-CAM's by our DFT code. DD-RSH-CAM's share of exact exchange falls from 100% at short range to 13% at long range, which is the inverse of the crystal's electronic permittivity, and is half way between at 0.4 Å.", "Its levels in DD-RSH-CAM aren't settled, since at a charge of 0 a carrier has a wide orbital, which in so small a cell gains up to 0.2 eV too much by exchange with itself.", "Counting from the valence-band top, the study from r²SCAN+rVV10's energies, in HSE06's gap of 1.2 eV, has (0/−1) at 0.14 eV. That puts (0/−1) 1.04 eV below HSE06's conduction-band bottom.", "These further numbers aren't settled. By DD-RSH-CAM's own states, at +1, 0 and −1, (0/−1) lies 0.46 eV above the valence-band top. The energy of so spread a hole depends on the cell. At its one k-point, the perfect crystal's highest filled level lies 0.25 eV below the valence-band top, and the hole gains up to 0.22 eV by exchange with itself.", "The remaining notes are on the crystal's structure and ground state.", "At its size, the gap in r²SCAN+rVV10 is typically 20 to 40% too narrow, by our tests, and can be under half the real one."]}, "run_times": {"this_property": ["Our DFT code, r²SCAN DFPT permittivity and Born charges with their ground state (6 atoms, 192 k-points, 3,200-point k-mesh for the density and further k-points of its own for the field's response): 5.5 min on 4 vCPUs (Intel Xeon).", "Our DFT code, RPA@r²SCAN dielectric matrix at one q-point with its ground state (6 atoms, 4 k-points, 669 empty bands, 150 eV screening cutoff): 8 s on 16 vCPUs (Intel Xeon).", "Our DFT code, DD-RSH-CAM single point (6 atoms, 147 k-points): 37 s on 16 vCPUs (Intel Xeon).", "Our DFT code, DD-RSH-CAM's screened stand-in single point with band energies (6 atoms, 147 k-points, bands at 1 k-point): 56 s on 16 vCPUs (Intel Xeon).", "Our DFT code, r²SCAN single point, 2 runs (6 atoms): 12 s (324 k-points) and 13 s (108 k-points) on 4 vCPUs (Intel Xeon).", "Our DFT code, r²SCAN single point with band energies, 3 runs (6 atoms): from 11 s (192 k-points, bands at 3 k-points) to 33 s (192 k-points, bands at 87 k-points) on 4 vCPUs (Intel Xeon), summing to 56 s.", "Our DFT code, HSE06 single point with band energies (6 atoms, 147 k-points, bands at 1 k-point): 38 s on 16 vCPUs (Intel Xeon).", "Our DFT code, r²SCAN DFPT Γ-point phonons, permittivity and Born charges with their ground state (6 atoms, 192 k-points, 3,200-point k-mesh for the density and further k-points of its own for the field's response): 1.7 min on 16 vCPUs (Intel Xeon).", "pydefect, finite-size charge corrections, 10 runs: 2 to 3 s each on 4 vCPUs, summing to 23 s.", "Its runs, timed or not, include those on the perfect crystal, and the semilocal search for the defect's structures."]}}